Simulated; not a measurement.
{"formula": "RhGe4", "space_group": "P3_121", "property": "optical response and colour of a metal", "method": {"name": "r²SCAN", "program": "dft", "known_error": "In our tests on 21 metals, its reflectance near 633 nm missed the measured one by 4 percentage points in the median, but by 19 to 28 in copper, TiN and AuAl₂, and in an earlier test by 38 in VN."}, "notes": ["The spectrum is that of independent particles, without local fields or spin–orbit coupling. The free electrons' damping isn't calculated, but taken as 0.1 eV. The transitions between bands are smeared by 0.1 eV, and their lifetimes, which would smooth peaks and dips, are left out.", "A reflectance is a flat surface's at normal incidence, and the colour is that of its mirror reflection in daylight. They and ε are means over polarisations. The film is free-standing and has that mean ε, and the sunlight is AM1.5G. The sphere is far smaller than the wavelength, and a value for a range is a mean over photon energy.", "The lowest plasmon is taken as the first energy at which ε₁ rises through zero with an ε₂ under 2, or under 5 if that zero is sharp. The strongest peak of energy loss can lie far higher. Over 8 eV ε₁ often grazes zero, so the plasmon can be many eV wide, and another zero could have counted. Its energy hasn't been tested against measurement."], "values": {"unscreened_plasma_energy_of_free_electrons_eV": 2.3, "least_unscreened_plasma_energy_over_polarisations_eV": 1.9, "polarisation_of_plasmon_and_onset": "along c", "lowest_plasmon_eV": 18.06, "interband_onset_eV": null, "reflectance_percent": {"450 nm": 61, "550 nm": 61, "633 nm": 59, "650 nm": 59}, "permittivity_at_633_nm": {"ε1": 14, "ε2": 37}, "interband_ε2": {"0.5 eV": 39, "0.75 eV": 27, "1 eV": 23, "1.25 eV": 29, "1.5 eV": 39, "2 eV": 37, "3 eV": 26, "5 eV": 12}, "colour_CIELAB": {"L*": 82, "a*": -2, "b*": 0, "C*": 2}, "sunlight_absorbed_by_an_opaque_piece_percent": 41, "daylight_through_a_10_nm_film_percent": 11, "width_of_hyperbolic_range_eV": 0.0, "absorption_of_a_small_sphere_in_water_um2_per_um3": {"400 to 700 nm": 7.8, "700 to 1350 nm": 2.3}, "mean_interband_ε2_from_800_to_2500_nm": 30}, "structure": {"cell": {"a": 6.214, "c": 7.831}, "sites": [["Rh", "3a", 0.3176, 0, "1/3"], ["Ge", "3b", 0.0708, 0, "5/6"], ["Ge", "3b", 0.613, 0, "5/6"], ["Ge", "6c", 0.2223, 0.483, 0.9478]], "relaxed_in": "r²SCAN", "starting_structure": "a calculated one from the Materials Project"}, "ground_state": {"method": "r²SCAN", "program": "dft", "energy_above_hull_meV_per_atom": 96, "magnetic_order": "none"}, "notes_on_the_results": {"notes": ["The free electrons' plasma energy is 2.30 eV (1.9 across c and 2.9 along c). The plasmon is given for light polarised along c, where the crystal conducts best. That polarisation's ε₁ first rises through zero at 0.30 eV, but with an ε₂ of 87 that is too damped to count as a plasmon. The lowest zero that is sharp, or has little loss, is the plasmon at 18.06 eV.", "Up to 8 eV, the mean ε₂ of the transitions between bands has local peaks of 43 at 0.4 eV and 38 at 1.6 eV. For light polarised along c, the ε₂ of the transitions between bands is already over 1 at 0.3 eV, the lowest energy that is looked at, so no onset is given. A clear window, in which it stays under 1 just above the plasmon, is looked for only where the plasmon lies under 5 eV.", "The absorption of a small sphere of it in water has no strong, clear peak between 0.5 and 5 eV, but rises to 43 μm² per μm³ by 5 eV. The sphere's plasmon needs ε₁ near −3.5 and a small ε₂.", "From 2.38 eV to 2.68 eV, ε₁ is negative for one polarisation and positive for another. But to count as hyperbolic it has to be larger in size than ε₂ in both, and no such range is 0.05 eV wide. Within that stretch it comes nearest at 2.50 eV, where ε is 2.8 + 34i across c and −2.7 + 33i along c."]}, "run_times": {"this_property": ["r²SCAN single point with independent-particle optics (15 atoms, 288 k-points, 93 empty bands): 50 min on 4 vCPUs (AMD EPYC)."]}}